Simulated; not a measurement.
{"formula": "YTaFe2", "space_group": "P4/mmm", "property": "magnetocrystalline anisotropy and orbital moments", "method": {"name": "r²SCAN with spin–orbit coupling, in the projected form, by second variation, summed by tetrahedra", "program": "dft", "known_error": "On 20 ferromagnetic metals in our tests, given their measured structures and orders, it had the measured easy direction for 16 and the anisotropy constant within a factor of two for 10, but another order can reverse its sign. r²SCAN has no unique form for spins that can tilt. On 60 random magnets with small cells, in the DFT code but with smearing, older PAW data and coarser k-meshes, the spin–orbit part in its multicollinear form, which we trust less, differed from the projected form's by a median of 21%, and had the other sign for 6. In the projected form, second variation came within 10% of self-consistent runs for 56 of the 58 of those that had both."}, "notes": ["These values belong to the calculated collinear order, which may well not be the real one, and another order would have others.", "The anisotropy is for 0 K, and includes the dipolar energy. We haven't tested the orbital moments against measurements.", "The remaining notes are on the crystal's structure and ground state.", "r²SCAN puts the magnetic metals Cr, Fe and Co too low in energy beside many of their compounds, so one that has been made can seem unstable, most of all where that element is among its competing phases.", "r²SCAN can give a metal moments that are too large, or that the real one lacks, and can choose the wrong order."], "caution": "Some of these results are doubtful; see the notes after them.", "values": {"anisotropy_constant_MJ_per_m3": -0.064, "anisotropy_energy_meV_per_magnetic_atom": -0.014, "easy_plane_at_right_angles_to": "c", "direction_is_clear_of_the_k_point_error": false, "spin_magnetisation_T": 0.6, "orbital_moments_μB": {"spins along c": {"Y": 0.003, "Ta": -0.014, "Fe": 0.057}, "spins along [110]": {"Y": 0.003, "Ta": -0.002, "Fe": 0.065}}}, "structure": {"cell": {"a": 3.265, "c": 6.652}, "sites": [["Y", "1a", 0, 0, 0], ["Ta", "1b", 0, 0, 0.5], ["Fe", "2h", 0.5, 0.5, 0.3104]], "relaxed_in": "r²SCAN", "starting_structure": "a calculated one from the Alexandria database"}, "ground_state": {"method": "r²SCAN", "program": "dft", "energy_above_hull_meV_per_atom": 213, "magnetic_order": "ferromagnetic"}, "notes_on_the_results": {"notes": ["Spin–orbit coupling is added to the collinear state by second variation. In r²SCAN the spin moments within atomic spheres are Y −0.20, Ta −0.44, Fe 2.42 μB. The magnetic atoms are taken to be those of Fe.", "The spins come out lying in the plane at right angles to c. Along c they cost 0.014 meV per magnetic atom more, so K = −0.064 MJ/m³, to within about 0.194 from the k-points and how they are summed. K is too near its error, so which direction is easier isn't settled.", "In meV per magnetic atom, the energy along [110] less that along c is made of −0.111 from spin–orbit coupling in second variation with smearing, +0.086 from removing the smearing and +0.011 from the dipolar fields between the atoms (without a sample's shape). Half the change in each element's spin–orbit energy is Y +0.095, Ta −0.360, Fe +0.133. That splits what two elements cause together equally between them, and would add up to the first part if second order were exact. The shares leave out what removing the smearing adds, so they are at best a rough guide to which element causes the anisotropy.", "Orbital moments are means over a site's atoms, projected on orthogonalised (Löwdin) atomic orbitals, in second variation, and positive where parallel to the atom's spin.", "The anisotropy field 2|K|/M would be 0.267 T, but no field, magnetic hardness or energy product is given as a value, since K's sign isn't settled.", "The elements' parts nearly cancel, so second variation may be far off a self-consistent result.", "The dipolar part is summed over the spin density of the run without spin–orbit coupling. It leaves out each atom's field on itself, taking an atom to be all the points that lie nearest to it. With touching spheres as the atoms, it would be +0.014 meV per magnetic atom, in place of +0.011.", "In its projected form, r²SCAN sees the spin density only along the direction that is being tested, so a tilt of the spins away from that direction has no exchange field.", "The finest k-mesh has 13,824 points. The directions' energies are summed on it by tetrahedra, which have no smearing but converge more slowly with the k-mesh. The density, the spin and orbital moments and the elements' shares have a Gaussian smearing of 0.1 eV. The PAW data and the cutoff, of 561 eV, are the defaults of the DFT code."]}, "run_times": {"this_property": ["r²SCAN single point (4 atoms, 512 k-points, spin-polarised): 38 s on 4 vCPUs (Intel Xeon).", "NumPy and SciPy, dipolar sum over the spin density: 3 s on 4 vCPUs (Intel Xeon).", "r²SCAN single point with force-theorem magnetic anisotropy, continued from the converged state, 2 runs (4 atoms, 512 k-points, spin-polarised): 4.4 min (4,096-point k-mesh for the non-self-consistent bands) and 5.8 min (13,824-point k-mesh for the non-self-consistent bands) on 4 vCPUs (Intel Xeon).", "Together these used 43 vCPU-minutes."]}}